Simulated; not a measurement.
{"formula": "LiCa7Ge3H3", "space_group": "Pnma", "property": "point defect", "of": {"defect": "Ca on Li's site"}, "method": {"name": "r²SCAN supercell at one k-point, searched from several starting structures in PBEsol, corrected for its size, and set against HSE06's band edges", "program": "VASP 6.6.1, with our DFT code for the band edges and the permittivity, and pydefect 0.10.1 for the correction"}, "notes": ["Charges from +1 to −1 were calculated, in a supercell of 112 atoms whose images lie 13.1 Å apart. There, at one mean-value k-point, away from Γ, VASP relaxed ten defect structures with PBEsol, and then, with r²SCAN, the best at each charge that the defect held. A relaxation stops, often at its first step in the second functional, once it is predicted to gain under 4 meV more in the first or 8 meV in the second, and that gain is counted. One that runs out of steps may have up to 50 meV left. The size correction (after Kumagai and Oba) uses a static permittivity of 21 to 31 by axis.", "Only the nearest neighbours are listed, so longer bonds may be left out."], "caution": "Some of these results are doubtful; see the notes after them.", "values": {"host_band_gap_eV": 1.24, "stable_charges": [1, 0], "transition_levels": [{"charges": "+1/0", "above_valence_band_eV": 1.23, "below_conduction_band_eV": 0.01, "kind": "shallow donor"}], "formation_energy_with_fermi_level_at_valence_band_top_eV": {"+1": -0.19, "0": 1.04}, "formation_energy_with_fermi_level_in_mid_gap_eV": 0.43, "growth_for_these_energies": {"favours_the_defect": "most", "chemical_potentials_from_elements_at_0_K_eV": {"Ca": 0.0, "Li": -0.01}, "in_equilibrium_with": ["elemental Ca", "solid Ca₂Ge from the Materials Project", "solid CaH₂ from the Materials Project"]}, "opposite_growth": {"chemical_potentials_from_elements_at_0_K_eV": {"Ca": -0.64, "Li": -0.27}, "in_equilibrium_with": ["H₂ gas at 1000 K and 1 bar", "solid Ca₂Ge from the Materials Project", "solid Li₂CaGe from OQMD"], "adds_to_formation_energy_eV": 0.38}}, "structure": {"cell": {"a": 9.822, "b": 13.714, "c": 8.727}, "sites": [["Li", "4c", 0.135, 0.25, 0.2443], ["Ca", "4c", 0.3838, 0.25, 0.8047], ["Ca", "8d", 0.0892, 0.1101, 0.945], ["Ca", "8d", 0.1135, 0.6105, 0.6698], ["Ca", "8d", 0.1847, 0.119, 0.5457], ["Ge", "4c", 0.3929, 0.25, 0.4235], ["Ge", "8d", 0.1317, 0.5251, 0.2875], ["H", "4c", 0.0234, 0.25, 0.4597], ["H", "4c", 0.1334, 0.25, 0.748], ["H", "4c", 0.2479, 0.25, 0.0408]], "relaxed_in": "r²SCAN", "starting_structure": "a calculated one from the Materials Project"}, "ground_state": {"method": "r²SCAN", "program": "our DFT code", "energy_above_hull_meV_per_atom": 0, "magnetic_order": "none"}, "notes_on_the_results": {"notes": ["Aligned by the mean electrostatic potential, HSE06's valence-band top lies 0.16 eV below r²SCAN's, and its conduction-band bottom 0.10 eV above r²SCAN's, whose gap is 0.99 eV with the supercell's settings. Unless it is said below, a deep level stays put while those edges move, so its depth changes by that edge's shift.", "The level (+1/0) is shallow: no deeper state of its electron was found by a search that began in PBEsol, and a hydrogen-like model with a calculated band mass of 0.55 free-electron masses binds it by roughly 0.012 eV.", "At a charge of +1, it has 2 H at 2.23 to 2.26 Å and 2 Ge at 2.87 to 2.95 Å, where Li had 2 H at 2.09 to 2.18 Å and 2 Ge at 2.79 to 2.98 Å.", "At a charge of −1 the extra electrons spread widely from each of the search's usual starting structures that settled in PBEsol, whose conduction band lies too low. So four distorted starting structures were relaxed again at a k-point where that band lies 0.13 eV higher. None gave a settled structure with those electrons localised in the gap. A DX centre isn't ruled out.", "H₂ is taken as no richer than at 1000 K and 1 bar, and all else is at 0 K. With the Fermi level less than 0.19 eV above the valence-band top its energy is below zero, so it would form until it had pushed the Fermi level back.", "The remaining notes are on the crystal's structure and ground state.", "At its size, the gap in r²SCAN is typically 20 to 40% too narrow, by our tests, and can be under half the real one."], "on_the_method": {"known_error": "This sort of defect wasn't checked systematically, but donors' levels deeper than 0.1 eV were 0.4 eV from measured ones on average, and anion vacancies' 0.6 eV; formation energies were 0.5 eV off for Schottky and Frenkel pairs, nearly all in halides, and a like calculation of neutral oxygen vacancies was 0.8 eV off."}}, "run_times": {"this_property": ["Our DFT code, r²SCAN single point (56 atoms, 8 k-points): 48 s on 4 vCPUs (Intel Xeon).", "Our DFT code, HSE06 single point with band energies (56 atoms, 4 k-points, bands at 1 k-point): 3.8 min on 32 vCPUs (Intel Xeon).", "Our DFT code, r²SCAN single point with band energies (56 atoms, 24 k-points, bands at 4 k-points): 18 s on 16 vCPUs (AMD EPYC).", "Our DFT code, r²SCAN DFPT Γ-point phonons, permittivity and Born charges with their ground state (56 atoms, 24 k-points, further k-points of its own for the field's response): 9.5 min on 16 vCPUs (AMD EPYC).", "pydefect, finite-size charge corrections, 9 runs: 2 to 3 s each on 4 vCPUs (AMD EPYC), summing to 22 s.", "Its runs, timed or not, include those on the perfect crystal, and any on an element, but not those behind its hull of competing phases."]}}